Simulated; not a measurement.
{"formula": "Rb2CdGaSb2", "space_group": "Ibam", "property": "electric field gradients and quadrupole couplings", "method": {"name": "r²SCAN+rVV10", "program": "dft", "known_error": "In our tests on 74 crystals, 83 quadrupole couplings of various elements lay typically 10% from the measured ones, and within 25% four times in five, though small ones can be far off."}, "notes": ["The gradients are for atoms at rest. Vzz is the tensor's principal value of largest size. A coupling is the size of eQVzz/h, for the isotope's tabulated quadrupole moment Q (Stone, IAEA, INDC(NDS)-0833, 2021).", "Spin–orbit coupling is left out, which can move the gradients at and beside Sb. In our tests it moved some heavy elements' by next to nothing, and Bi's in Bi₂Se₃ by over half."], "caution": "Some of these results are doubtful; see the notes after them.", "values": {"sites": {"Rb": {"Vzz_1e21_V_per_m2": 0.25, "asymmetry": 0.4, "isotope": "87Rb", "quadrupole_coupling_size_MHz": 0.818, "highest_NQR_line_MHz": 0.42}, "Cd": {"Vzz_1e21_V_per_m2": -1.49, "asymmetry": 0.63}, "Ga": {"Vzz_1e21_V_per_m2": 1.0, "asymmetry": 0.14, "isotope": "69Ga", "quadrupole_coupling_size_MHz": 4.15, "highest_NQR_line_MHz": 2.08}, "Sb": {"Vzz_1e21_V_per_m2": -10.0, "asymmetry": 0.49, "Vzz_axis": "at 74° to its shortest bond (to Ga)", "isotope": "121Sb", "quadrupole_coupling_size_MHz": 132, "highest_NQR_line_MHz": 37.9}}}, "structure": {"cell": {"a": 7.08, "b": 16.102, "c": 7.05}, "sites": [["Rb", "8j", 0.2484, 0.1677, 0], ["Cd", "4a", 0, 0, 0.25], ["Ga", "4b", 0.5, 0, 0.25], ["Sb", "8j", 0.2392, 0.4067, 0]], "relaxed_in": "r²SCAN+rVV10", "starting_structure": "a calculated one from the Alexandria database"}, "ground_state": {"method": "r²SCAN+rVV10", "program": "dft", "energy_above_hull_meV_per_atom": 26, "magnetic_order": "none"}, "notes_on_the_results": {"notes": ["By Löwdin's projections, Sb's p orbital along the axis of Vzz holds 1.54 electrons, and the two across it 1.31 each on average. These counts move charge from anions to cations, so they compare only between sites with like neighbours, and to about 0.03 electron. In our tests such counts followed large changes of a gradient, but not always those of about 10%.", "At Rb, Cd and Ga, a coarser mesh of k-points may change the gradient by up to a quarter, or by 0.04 × 10²¹ V/m² where it is small."]}, "run_times": {"this_property": ["r²SCAN+rVV10 single point with electric field gradients, 2 runs (12 atoms): 27 s (480 k-points) and 30 s (243 k-points) on 16 vCPUs (Intel Xeon).", "r²SCAN+rVV10 single point (12 atoms, 243 k-points): 29 s on 16 vCPUs (Intel Xeon).", "Together these used 23 vCPU-minutes."]}}